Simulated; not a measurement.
{"formula": "C6H4N2O5", "space_group": "P2_12_12_1", "property": "electric field gradients and quadrupole couplings", "method": {"name": "r²SCAN+rVV10", "program": "dft", "known_error": "In our tests on 74 crystals, 83 quadrupole couplings of various elements lay typically 10% from the measured ones, and within 25% four times in five, though small ones can be far off."}, "notes": ["The gradients are for atoms at rest. Vzz is the tensor's principal value of largest size. A coupling is the size of eQVzz/h, for the isotope's tabulated quadrupole moment Q (Stone, IAEA, INDC(NDS)-0833, 2021). A site's number counts its element's sites in the structure's order.", "Our tests had no ²H, and no ¹⁴N in a molecule. Where water or a CH₃, NH₃ or NH₄ group turns, a measured coupling is an average, and can be far smaller.", "The remaining notes are on the crystal's structure and ground state.", "In a crystal of molecules, the gap in r²SCAN+rVV10 was typically 35 to 45% narrower than by G₀W₀ in our tests."], "caution": "Some of these results are doubtful; see the notes after them.", "values": {"sites": {"C1": {"Vzz_1e21_V_per_m2": 3.58, "asymmetry": 0.29}, "C2": {"Vzz_1e21_V_per_m2": 2.75, "asymmetry": 0.48}, "C3": {"Vzz_1e21_V_per_m2": 2.42, "asymmetry": 0.48}, "C4": {"Vzz_1e21_V_per_m2": 2.57, "asymmetry": 0.99}, "C5": {"Vzz_1e21_V_per_m2": 3.93, "asymmetry": 0.28}, "C6": {"Vzz_1e21_V_per_m2": -3.45, "asymmetry": 0.58}, "H1": {"Vzz_1e21_V_per_m2": 2.78, "asymmetry": 0.05, "isotope": "2H", "quadrupole_coupling_size_MHz": 0.192, "highest_NQR_line_MHz": 0.146}, "H2": {"Vzz_1e21_V_per_m2": 2.87, "asymmetry": 0.03, "isotope": "2H", "quadrupole_coupling_size_MHz": 0.198, "highest_NQR_line_MHz": 0.15}, "H3": {"Vzz_1e21_V_per_m2": 2.82, "asymmetry": 0.02, "isotope": "2H", "quadrupole_coupling_size_MHz": 0.195, "highest_NQR_line_MHz": 0.147}, "H4": {"Vzz_1e21_V_per_m2": 3.16, "asymmetry": 0.12, "isotope": "2H", "quadrupole_coupling_size_MHz": 0.219, "highest_NQR_line_MHz": 0.17}, "O1": {"Vzz_1e21_V_per_m2": -20.4, "asymmetry": 0.9, "isotope": "17O", "quadrupole_coupling_size_MHz": 12.6, "highest_NQR_line_MHz": 3.39}, "O2": {"Vzz_1e21_V_per_m2": 13.6, "asymmetry": 0.37, "isotope": "17O", "quadrupole_coupling_size_MHz": 8.43, "highest_NQR_line_MHz": 2.47}, "O3": {"Vzz_1e21_V_per_m2": -21.9, "asymmetry": 0.71, "isotope": "17O", "quadrupole_coupling_size_MHz": 13.6, "highest_NQR_line_MHz": 3.77}, "O4": {"Vzz_1e21_V_per_m2": -22.2, "asymmetry": 0.68, "isotope": "17O", "quadrupole_coupling_size_MHz": 13.7, "highest_NQR_line_MHz": 3.83}, "O5": {"Vzz_1e21_V_per_m2": -21.8, "asymmetry": 0.7, "isotope": "17O", "quadrupole_coupling_size_MHz": 13.5, "highest_NQR_line_MHz": 3.75}, "N1": {"Vzz_1e21_V_per_m2": -2.32, "asymmetry": 0.19, "Vzz_axis": "at 61° to its shortest bond (to O)", "isotope": "14N", "quadrupole_coupling_size_MHz": 1.15, "highest_NQR_line_MHz": 0.913}, "N2": {"Vzz_1e21_V_per_m2": -2.13, "asymmetry": 0.39, "Vzz_axis": "at 58° to its shortest bond (to O)", "isotope": "14N", "quadrupole_coupling_size_MHz": 1.05, "highest_NQR_line_MHz": 0.892}}}, "structure": {"cell": {"a": 4.954, "b": 6.158, "c": 22.24}, "sites": [["C", "4a", 0.0391, 0.1658, 0.3842], ["C", "4a", 0.0332, 0.8652, 0.0914], ["C", "4a", 0.1002, 0.1027, 0.6629], ["C", "4a", 0.11, 0.5868, 0.1633], ["C", "4a", 0.17, 0.2996, 0.687], ["C", "4a", 0.2446, 0.0154, 0.6141], ["H", "4a", 0.0694, 0.5109, 0.82], ["H", "4a", 0.0575, 0.3672, 0.7241], ["H", "4a", 0.2075, 0.0757, 0.4024], ["H", "4a", 0.2688, 0.7921, 0.5565], ["O", "4a", 0.0525, 0.6199, 0.4817], ["O", "4a", 0.1627, 0.8267, 0.5928], ["O", "4a", 0.1703, 0.7906, 0.3288], ["O", "4a", 0.1762, 0.3085, 0.2304], ["O", "4a", 0.1743, 0.6524, 0.9737], ["N", "4a", 0.0337, 0.382, 0.1901], ["N", "4a", 0.1256, 0.4474, 0.4575]], "relaxed_in": "r²SCAN+rVV10", "starting_structure": "a measured one from the Crystallography Open Database"}, "ground_state": {"method": "r²SCAN+rVV10", "program": "dft", "energy_above_hull_meV_per_atom": 557, "magnetic_order": "none"}, "notes_on_the_results": {"notes": ["By Löwdin's projections, N1's p orbital along the axis of Vzz holds 1.13 electrons, and the two across it 1.06 each on average; N2's p orbital along the axis of Vzz holds 1.12 electrons, and the two across it 1.06 each on average. These counts move charge from anions to cations, so they compare only between sites with like neighbours, and to about 0.03 electron. In our tests an imbalance of under 0.2 electron followed the gradient poorly.", "Where the asymmetry is near 1, Vzz's sign and axis say little.", "The remaining notes are on the crystal's structure and ground state.", "Its volume ends 7% smaller than in the measured structure from which it began. The calculation leaves out thermal and zero-point expansion."]}, "run_times": {"this_property": ["r²SCAN+rVV10 single point with electric field gradients (68 atoms, 60 k-points): 39 s on 16 vCPUs (Intel Xeon).", "r²SCAN+rVV10 single point (68 atoms, 60 k-points): 85 s on 16 vCPUs (Intel Xeon).", "Together these used 33 vCPU-minutes."]}}